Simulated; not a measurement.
{"series": "CH4* → CH3* + H* on tetragonal MoSi₂(112)", "what_changes": "the layer that covers the face", "about": "These values are gathered from the members' own records, and the series may have further members that aren't given here. A pair of members is compared in the methods that have both. The methods disagree on it if two put it in opposite orders, each by more than any stated margin, and it's otherwise too close to tell if one is within that margin. Signs are counted likewise. A percentage is null where the mean size is within the margin. Agreement between methods doesn't show that they're right.", "quantities": [{"quantity": "the top above the free molecule, in eV", "methods_and_checks": ["Plane-wave PAW DFT. rev-vdW-DF2 made the structures and vibrations, from starts that learned potentials proposed, and r²SCAN+rVV10, optB88-vdW and RPBE are single points on those structures. optB88-vdW is close kin to rev-vdW-DF2, so their agreement shows little. RPBE has no dispersion, so it binds large fragments too weakly, to the slab and to each other. A star marks what is adsorbed. Energies are electronic, with no zero-point energy unless they say so. PET-MAD ran with D3 dispersion. A covered cell keeps its whole layer, and no barrier to getting through that is counted. Against 15 barriers of small molecules on Ru, Rh, Ir and NiAl, derived from measurements (three are those of functionals that match molecular beams, one of them RPBE), the mean absolute error was 0.41 eV (46% of the mean size) in rev-vdW-DF2, 0.50 (55%) in r²SCAN+rVV10, 0.35 (39%) in optB88-vdW and 0.16 (18%) in RPBE. On average rev-vdW-DF2 put the 7 from the gas 0.56 eV (77%) too low, the 5 splittings on the surface 0.29 eV (31%) too low and the 3 recombinations 0.28 eV (22%) too high. In rev-vdW-DF2, 29 differences between them of over 0.2 eV (0.87 on average) were 58% off, and 86% had the right sign. So rev-vdW-DF2 missed our pass mark (0.2 eV and 25%, with differences under 50% off and 85% right in sign). RPBE met it. Trends between faces are barely tested. No measured case had a halogen, a precursor or a large ligand, or was on Mo or a silicide. That check is of clean faces. Among spectators only two values were checked, water's binding among O on Ru and CO's barrier to burning among O on Rh (with 0.44 of a layer, against the measured 0.5), and the mean absolute error was 0.18 eV (20% of the mean size) in rev-vdW-DF2, 0.33 (37%) in r²SCAN+rVV10, 0.18 (21%) in optB88-vdW and 0.27 (30%) in RPBE. These are too few for a pass."], "members": [{"member": "none", "rev-vdW-DF2": 1.3, "r²SCAN+rVV10": 1.27, "optB88-vdW": 1.37, "RPBE": 1.66}, {"member": "CH3*, 8 in the cell, or 6.5 a nm²", "note": "Its own record lists doubts. ", "rev-vdW-DF2": 1.92, "r²SCAN+rVV10": 1.98, "optB88-vdW": 1.93, "RPBE": 2.7}], "agreement": {"margin": 0.05, "all methods but RPBE": {"on_each_member's_sign": {"agree": 2, "disagree": 0}, "on_each_pair's_order": {"agree": 1, "disagree": 0}}, "all methods": {"on_each_member's_sign": {"agree": 2, "disagree": 0}, "on_each_pair's_order": {"agree": 1, "disagree": 0}}, "r²SCAN+rVV10 against rev-vdW-DF2": {"on_each_member's_sign": {"agree": 2, "disagree": 0}, "on_each_pair's_order": {"agree": 1, "disagree": 0}, "mean_difference": 0.015, "mean_absolute_difference_as_percent_of_the_mean_size": 2.8, "mean_absolute_difference_in_changes_between_members_as_percent_of_their_mean_size": 14.5}, "optB88-vdW against rev-vdW-DF2": {"on_each_member's_sign": {"agree": 2, "disagree": 0}, "on_each_pair's_order": {"agree": 1, "disagree": 0}, "mean_difference": 0.04, "mean_absolute_difference_as_percent_of_the_mean_size": 2.5, "mean_absolute_difference_in_changes_between_members_as_percent_of_their_mean_size": 9.7}, "RPBE against rev-vdW-DF2": {"on_each_member's_sign": {"agree": 2, "disagree": 0}, "on_each_pair's_order": {"agree": 1, "disagree": 0}, "mean_difference": 0.57, "mean_absolute_difference_as_percent_of_the_mean_size": 35.4, "mean_absolute_difference_in_changes_between_members_as_percent_of_their_mean_size": 67.7}}}]}